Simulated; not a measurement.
{"formula": "BaCa2MgSe4", "space_group": "Cmcm", "property": "Bader charges", "method": {"name": "r²SCAN+rVV10, with Bader's analysis of the density", "program": "our DFT code", "known_error": "In our tests on over 100 crystals, our DFT code's and VASP's mean charges of an element differed by 0.01 e in the median, and by about 0.3 e at most, in perchlorates, where our DFT code's match a calculation with all the electrons."}, "notes": ["Sites are numbered by element in the order of the structure's list, and are given only where an element's atoms differ by 0.05 e or more.", "A Bader charge is not an oxidation state: in a salt it's usually smaller, and in an alloy it also counts how the atoms share the space.", "Our own script averages the atoms' charges, and gives any maximum of the density on a bond between two like atoms of a non-metal or metalloid to those atoms.", "The remaining notes are on the crystal's structure and ground state.", "The gap in r²SCAN+rVV10 is typically 20 to 30% too narrow, by our tests."], "structure": {"cell": {"a": 4.264, "b": 14.36, "c": 14.544}, "sites": [["Ba", "4c", 0, 0.1194, 0.25], ["Ca", "8f", 0, 0.3714, 0.0494], ["Mg", "4c", 0, 0.8474, 0.25], ["Se", "4a", 0, 0, 0], ["Se", "4c", 0, 0.4451, 0.25], ["Se", "8f", 0, 0.2627, 0.6169]], "relaxed_in": "r²SCAN+rVV10", "starting_structure": "a calculated one from the Alexandria database"}, "values": {"mean_charges_e": {"Ba": 1.47, "Ca": 1.5, "Mg": 1.64, "Se": -1.53}, "charges_of_unlike_sites_e": {"Se1": -1.48, "Se2": -1.59, "Se3": -1.53}, "mean_basin_volumes_Å3": {"Ba": 28.0, "Ca": 14.0, "Mg": 6.2, "Se": 40.1}}, "ground_state": {"method": "r²SCAN+rVV10", "program": "our DFT code", "energy_above_hull_meV_per_atom": 48, "magnetic_order": "none"}, "run_times": {"this_property": ["Our DFT code, r²SCAN+rVV10 single point with Bader charges (16 atoms, 96 k-points): 16 s on 16 vCPUs (AMD EPYC)."]}}